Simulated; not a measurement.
{"formula": "Sb2Te3", "space_group": "R-3m", "property": "relaxed structure and ground state", "method": {"name": "r²SCAN", "program": "ABINIT 10.8.3", "in_general": "The crystal is relaxed with density functional theory in ABINIT, a plane-wave PAW code, using r²SCAN, a meta-GGA functional, with spin. DFT starts from a learned potential's guess (PET-MAD or PET-OMat) where that lies near the starting structure, and from the starting structure too where the guess goes far. A few collinear magnetic orders are tried wherever a moment survives, and the relaxation keeps the starting symmetry unless such an order lowers it. All this is at 0 K, for perfectly ordered crystals, without zero-point energy, spin–orbit coupling, a Hubbard U or long-range dispersion forces. ABINIT's PAW files are the JTH set, which was made with PBE.", "caveats": ["Spin–orbit coupling, which is left out, may narrow or close this gap. In our tests on 257 tellurides, pooled over methods from PBE and r²SCAN to hybrids and G₀W₀, it took 0.2 eV off the gap in the median, and up to 0.6."]}, "structure": {"cell": {"a": 4.307, "c": 32.358}, "sites": [["Sb", "6c", 0, 0, 0.3947], ["Te", "3a", 0, 0, 0], ["Te", "6c", 0, 0, 0.2196]], "relaxed_in": "r²SCAN", "starting_structure": "a measured one from the Crystallography Open Database", "before_relaxation": {"space_group": "R-3m", "cell": {"a": 4.264, "c": 30.458}, "sites": [["Sb", "6c", 0, 0, 0.3988], ["Te", "3a", 0, 0, 0], ["Te", "6c", 0, 0, 0.2128]]}}, "values": {"volume_Å3_per_atom": 34.66, "density_g_per_cm3": 6.0, "formation_energy_eV_per_atom": -0.131, "band_gap_eV": 0.56, "least_direct_gap_eV": 0.56, "magnetic_order": "none"}, "measured": ["Measured at 302 K: a = 4.264 Å and c = 30.458 Å (Anderson and Krause, Acta Crystallographica B, 1974; COD 9007590). The relaxed volume is 8.4% larger. In the measured cell, the relaxed fractional coordinates put every atom within 0.21 Å of its measured place."], "notes_on_the_results": {"notes": ["Relaxed Sb₂Te₃: space group R-3m, 5 atoms in the primitive cell, 34.66 Å³ per atom, 6.00 g/cm³", "Neighbours: Sb has 6 Te (3 at 3.01 and 3 at 3.18 Å) [SbTe₆ octahedron, angles 85 to 92°]. Te1 has 6 Sb at 3.18 Å. Te2 has 3 Sb at 3.01 Å.", "The strongest bonds, judged by their lengths, form layers, and the shortest contact between those is Te–Te at 4.24 Å.", "DFT ends in this structure both from the starting structure and from a learned potential's guess.", "Formation energy: −0.131 eV per atom, from rhombohedral Sb (space group R-3m) and trigonal Te (space group P3_121).", "Magnetism: no moments survive from a start with parallel spins.", "Band gap (r²SCAN): 0.56 eV, direct, at Γ. Spin–orbit coupling, which is left out, may narrow or close this gap. In our tests on 257 tellurides, pooled over methods from PBE and r²SCAN to hybrids and G₀W₀, it took 0.2 eV off the gap in the median, and up to 0.6."]}, "run_times": {"this_calculation": ["ABINIT, r²SCAN single point, 2 runs (5 atoms, 49 k-points, spin-polarised, light settings): 69 s to 2.5 min each on 16 vCPUs (AMD EPYC).", "The learned potential PET-OMat, finite-difference Hessian to precondition DFT's relaxation, 6 runs (5 atoms): 8 to 11 s each on 4 vCPUs (AMD EPYC), summing to 55 s.", "ABINIT, r²SCAN relaxation, 6 runs (5 atoms): from 2.3 min (49 k-points, 3 steps) to 16 min (121 k-points, 6 steps) on 16 vCPUs (AMD EPYC), summing to 41 min.", "ABINIT, r²SCAN single point with band energies (5 atoms, 121 k-points, bands at 114 k-points): 2.8 min on 16 vCPUs (AMD EPYC).", "Together these used 13 vCPU-hours."]}}